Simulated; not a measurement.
{"film": "amorphous Ga–Zn oxide (Ga:Zn = 2:1)", "defect": "one added H", "method": "Plane-wave PAW DFT in VASP 6.6.1, with the potentials In_d, Ga_d_GW, Zn, O and H, at 450 eV, in a periodic amorphous cell of about 72 metal atoms, made self-consistent at the one k-point (¼, ¼, ¼). Each run begins with a rough one in PBEsol, which in a charged cell gives a BRMIX warning, as it starts from neutral atoms. Every run is a single point at a structure that r²SCAN relaxed in our DFT code, in a cell that a learned potential had quenched. A defect's structure is a minimum from a search about one site. It needn't be the lowest there, nor its charge the stable one. The cell has one defect for about 100 O, and a uniform background cancels any charge. Its O are matched to the perfect film's by the least movement, which also names any vacant site, and a distance from the defect is from the nearest of that site and its H. r²SCAN and LAK are meta-GGAs, and HSE06 is a screened hybrid. A quadrupole coupling, as NMR sees it, is C_Q = eQV_zz/h, where V_zz is the largest principal value in size of the electric field gradient at the nucleus, with the atoms at rest and no spin. η is that tensor's asymmetry, from 0 to 1, and near 1 the sign of C_Q means little. Q is 2.85783 for ²H, −25.58 for ¹⁷O, 772 for ¹¹⁵In, 107 for ⁷¹Ga and 122 for ⁶⁷Zn, in mb (Pyykkö, Mol. Phys. 116, 1328, 2018), the last good to 8%. The cores are frozen, so their polarisation is left out. The atoms described are any H, any hydroxyl's O, the nearest metal to any H on metal and, where electrons are trapped, the nearby metal or pair of metals whose spheres gain most s electrons in r²SCAN. Beside an H, those must also match the metals that hold the electrons in our DFT code. If that leaves no O or no metal, the most changed one is added, which is that within 4 Å whose 1s level the defect moves most, up or down. In, Ga and Zn count as bonded to O within 2.65, 2.35 and 2.5 Å, and to H within 2.45, 2.2 and 2.25, and H to O within 1.3.", "film's_making": "The film is modelled by 8 cubic, periodic and stoichiometric cells of 168 atoms, with no surface and no hydrogen of their own. A learned potential cooled each from a melt, at 10 K/ps from 1,900 to 700 K, at no pressure. r²SCAN relaxed the cells to zero pressure, though a cube keeps a shear stress of about 1 GPa, and aged them: it put a vacancy (neutral, and +2) or a proton at each O, or a hydride beside each metal atom, relaxed, undid that and relaxed again, and kept any form that was over 0.04 eV lower with no O–O or metal–metal bond. A wider search can still find lower ones. A sputtered or ALD film isn't made so, and its structure may differ.", "known_errors": "Against PySCF's r²SCAN with all electrons in 11 small molecules, the gradients at In, Ga and Zn were on average 10 to 12% too small with the usual potentials, and 2 to 4% with semicore ones, which free the next s and p shells. With either they were about 4% too small at O, and 3% too large at H. In four cells of amorphous InGaZnO₄, semicore potentials raised In's by 10%, Ga's by 9% and Zn's by 4%. No value here is corrected for that. In five defects' cells with the usual potentials, a cutoff of 600 eV or four k-points moved an element's in r²SCAN by under 1% on average. No larger cell was tried, and no second code has repeated a film.", "lab_check": "Against seven measured couplings of Zn, Ga and O in crystalline oxides and hydroxides, r²SCAN's median miss was 20%, which misses our bar of 15%, LAK's 20% and HSE06's 18%. r²SCAN's were 20 to 26% too small at three Ga, 43% at the one Zn, and up to 17% too large at three O. With semicore potentials, which we tried afterwards, its median miss was 18%. We found none at In or H, or in a film.", "series": "Quadrupole couplings: added H atoms in amorphous Ga–Zn oxide (Ga:Zn = 2:1)", "cell": {"name": "cell 3, site 103", "atoms_with_no_defect": "Ga48 Zn24 O96", "side_Å": 12.69, "film's_density_g/cm³": 5.08}, "charge": "−1", "hydrogen_is": "a hydroxyl", "atoms_within_4_Å_of_the_defect_or_described_below,_by_their_numbers_in_this_cell,_xyz_in_Å": "H 168: 0.00 0.00 0.00; O 163: 0.08 0.68 -0.69; Ga 25: 1.83 1.33 -0.67; O 103: 1.25 -0.69 1.91; O 85: -1.93 -0.73 1.34; Ga 24: -0.43 0.03 -2.55; O 149: -1.49 -1.28 -1.80; O 139: -0.13 -2.69 0.32; Ga 42: -1.86 -2.06 -0.08; O 161: 1.94 1.85 1.13; Ga 11: -2.06 1.07 1.76; O 88: -0.54 1.91 2.25; Ga 30: 0.99 0.94 2.73; O 112: 3.03 -0.13 -0.62; Ga 6: 0.59 -2.41 1.96; O 108: 1.48 0.37 -2.88; O 141: -3.03 1.72 0.33; Ga 3: 2.55 -1.28 -2.05; O 76: 1.10 -2.37 -2.41; Zn 57: 3.21 -0.11 1.60; O 135: -1.43 1.63 -2.86; Zn 51: -2.63 2.12 -1.49; O 152: 2.27 2.75 -1.71; Zn 68: -3.30 -3.99 -0.33", "about_this_form": ["Its H is bonded as at charge +1, and metals nearby trap the two further electrons. Except in Ga-rich films with no In, such forms nearly always lie over their site's form at +1 in HSE06, even with the Fermi level at the conduction edge."], "nuclei": [{"nucleus": "²H of atom 168", "is": "a hydroxyl's H", "neighbours_(and_how_many_O_each_metal_has)": "nearest O at 0.971 and 2.38 Å; its O has Ga at 1.87 Å (4 O), Ga at 2.03 Å (5 O)", "C_Q_MHz": {"r²SCAN": 0.28, "LAK": 0.28, "HSE06": 0.281}, "η": {"r²SCAN": 0.06, "LAK": 0.06, "HSE06": 0.06}}, {"nucleus": "¹⁷O of atom 163", "is": "a hydroxyl's O", "neighbours_(and_how_many_O_each_metal_has)": "Ga at 1.87 Å (4 O), Ga at 2.03 Å (5 O); H at 0.971 Å", "from_the_defect_Å": 0.97, "in_the_perfect_film": "Ga at 1.84 Å (4 O), Ga at 1.88 Å (4 O), Ga at 1.98 Å (5 O)", "moved_from_there_Å": 0.17, "in_the_perfect_film_in_r²SCAN": {"C_Q_MHz": -4.12, "η": 0.96}, "C_Q_MHz": {"r²SCAN": -6.49, "LAK": -6.71, "HSE06": -6.51}, "η": {"r²SCAN": 0.84, "LAK": 0.75, "HSE06": 0.87}}, {"nucleus": "⁷¹Ga of atom 42", "is": "a metal with a share of the trapped electrons", "neighbours": "O at 1.88, 1.93 and 1.95 Å; nearest metal Zn at 2.42 Å", "from_the_defect_Å": 2.78, "in_the_perfect_film": "O at 1.82, 1.85, 1.86 and 1.88 Å; nearest metal Ga at 2.81 Å", "moved_from_there_Å": 1.46, "s_electrons_gained_in_r²SCAN": 0.14, "in_the_perfect_film_in_r²SCAN": {"C_Q_MHz": 18.8, "η": 0.71}, "C_Q_MHz": {"r²SCAN": -24.0, "LAK": -25.4, "HSE06": -25.3}, "η": {"r²SCAN": 0.2, "LAK": 0.19, "HSE06": 0.2}}, {"nucleus": "⁶⁷Zn of atom 68", "is": "a metal with a share of the trapped electrons", "neighbours": "O at 2.04, 2.05 and 2.07 Å; nearest metal Ga at 2.42 Å", "from_the_defect_Å": 5.19, "in_the_perfect_film": "O at 1.91, 1.95, 1.96 and 2.09 Å; nearest metal Ga at 2.72 Å", "moved_from_there_Å": 0.3, "s_electrons_gained_in_r²SCAN": 0.07, "in_the_perfect_film_in_r²SCAN": {"C_Q_MHz": 24.9, "η": 0.58}, "C_Q_MHz": {"r²SCAN": 15.2, "LAK": 15.7, "HSE06": 15.9}, "η": {"r²SCAN": 0.69, "LAK": 0.76, "HSE06": 0.78}}], "other_atoms_within_4_Å": {"columns": "the atom (and its neighbours), its distance from the defect in Å, C_Q in MHz in the perfect film in r²SCAN, the same here in r²SCAN, LAK and HSE06, and η here in r²SCAN", "rows": ["Ga 25 (4 O) 2.36 -12.3 -13.3 -13.3 -13.7 0.31", "O 103 (Ga2Zn) 2.38 -4.77 4.81 4.56 4.96 0.89", "O 85 (Ga3) 2.46 4.99 4.15 3.91 4.33 0.70", "Ga 24 (5 O) 2.58 7.2 -16.4 -16.8 -17.3 0.32", "O 149 (Ga2Zn) 2.66 5.66 5.56 5.28 5.68 0.83", "O 139 (Ga2Zn) 2.71 5.33 5.21 4.83 5.45 0.68", "O 161 (Ga3Zn) 2.91 5.02 5.05 4.77 5.20 0.56", "Ga 11 (4 O) 2.92 14.3 14.3 14.3 14.7 1.00", "O 88 (Ga3) 3.00 5.63 5.84 5.44 6.01 0.36", "Ga 30 (5 O) 3.05 19.3 18.3 18.4 18.9 0.40", "O 112 (Ga3Zn) 3.09 3.68 3.79 3.60 3.93 0.30", "Ga 6 (4 O) 3.16 -15.1 18.0 18.0 18.6 0.43", "O 108 (Ga3) 3.26 5.63 5.03 4.88 5.11 0.69", "O 141 (GaZn3) 3.50 -3.78 -3.45 -3.21 -3.59 0.47", "Ga 3 (5 O) 3.51 17.4 19.9 20.2 20.5 0.55", "O 76 (Ga2Zn) 3.56 5.86 5.94 5.67 6.07 0.41", "Zn 57 (6 O) 3.59 12.0 -14.5 -14.9 -15.0 0.76", "O 135 (Ga2Zn) 3.59 5.74 5.75 5.30 5.97 0.17", "Zn 51 (3 O) 3.69 48.9 50.4 51.3 50.9 0.40", "O 152 (Ga2Zn) 3.96 6.69 6.87 6.56 7.00 0.36"]}, "run_times": ["r²SCAN ground state, with core levels and field gradients, in VASP, 2 runs (168 to 169 atoms): 642 to 660 s each on 16 vCPUs (AMD EPYC, Intel Xeon).", "LAK ground state, with core levels and field gradients, in VASP (169 atoms): 545 s on 16 vCPUs (Intel Xeon).", "HSE06 ground state, with core levels and field gradients, in VASP (169 atoms): 3,162 s on 16 vCPUs (Intel Xeon)."]}